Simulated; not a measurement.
{"material": "amorphous Al₀.₇Nb₀.₃O₁.₈ on GaN", "family": "amorphous insulators on GaN and silicon carbide", "design": {"channel": "GaN", "host": "Al", "guest": "Nb", "share": 0.3, "nitrogen": 0}, "what": "one periodic stack of amorphous Al₀.₇Nb₀.₃O₁.₈ and GaN(0001), with two interfaces", "formula": "Al28Ga120Nb12H18N120O81", "method": "Quenched from the melt with the learned potential PET-MAD, and partly relaxed in r²SCAN with the channel's inner planes held. The barriers use this stack's line-up, HSE06 edges for the channel, and dielectric-dependent PBE0 edges for the vibrating glass. The channel is two mirrored halves, whose backs are capped with hydrogen and face each other across a gap.", "check_against_measurements": {"summary": "Barriers for holes were compared with 18 photoemission values from three groups, mostly of simple oxides on GaN. A change of insulator within one group's values was 0.63 eV off, against 1.03 eV for predicting no change, but among the metal oxides alone it was hardly better than predicting no change. Barriers for electrons failed the same check (1.6 eV off, no better than no change), and oxynitrides, the interface's own dipole and the other properties are unchecked.", "properties": {"barrier for holes": {"bar": "missed, with an error in a change of 0.63 eV, where 0.5 was allowed and predicting no change gives 1.03", "least_change_taken_as_resolved": "0.65 eV"}}, "failed": {"barrier for electrons": "an error in a change of 1.63 eV, against a bar of 0.50 and 1.60 for predicting no change"}}, "known_limit": "Against 12 measured cases on GaN and SiC, ten of this method's conduction edges were within about 0.8 eV, as often high as low. MgO's was about 3 eV too low, and that of an oxide of Al and Ti 1.5 eV too high. So a change in the barrier for electrons between insulators was no better than predicting none.", "caveats": ["By our own rule, a cell is partly crystallised if its cations' strongest Bragg peak is over half a perfect crystal's. Glassy ones have 0.15 to 0.4 of it, and some lie between.", "The hybrid's gaps of these glasses can miss those of real films by about 2 eV either way. Silica's is 9.9 eV against a measured 8.9 (Afanas'ev and Stesmans, 2000), and MgO's barriers on GaN are 2.3 eV for holes and 0.1 for electrons, against a measured 1.2 and 2.8 (Supardan and colleagues, 2019)."], "against_photoemission": "This very pair wasn't compared. In the check's Al₂O₃ on GaN, the insulator's conduction edge over the channel's valence edge is 0.13 eV above the median of 3 series of measurements (whose values span 0.8 eV), and the barrier for holes is within 0.1 eV of the median of 2 series of measurements (whose values span 0.8 eV). This design may miss by another amount.", "quench_ps": 14.1, "partly_crystallised": false, "strongest_bragg_peak_of_the_cations": 0.262, "barriers_ev": {"electrons": 1.914, "holes": 0.921}, "r2scan_gap_at_one_k_point_ev": 2.2, "largest_force_left_ev_angstrom": 0.063, "structure_from_learned_potential": {"lattice_angstrom": [[9.567, 5.524, 0.0], [-9.567, 5.524, 0.0], [0.0, 0.0, 45.716]], "sites_fractional": [["Ga", 0.0022, 0.5056, 0.6143], ["Ga", 0.1661, 0.835, 0.6119], ["Ga", 0.0001, 0.0012, 0.6145], ["Ga", 0.1688, 0.3372, 0.6145], ["Ga", 0.3308, 0.6693, 0.611], ["Ga", 0.328, 0.1622, 0.6134], ["Ga", 0.5007, 0.5082, 0.6164], ["Ga", 0.6644, 0.8388, 0.6109], ["Ga", 0.501, 0.0055, 0.6133], ["Ga", 0.6674, 0.337, 0.6128], ["Ga", 0.8286, 0.6697, 0.616], ["Ga", 0.8362, 0.17, 0.6142], ["N", 0.1637, 0.6679, 0.5981], ["N", 0.3335, 0.0008, 0.598], ["N", 0.1639, 0.1695, 0.6005], ["N", 0.3346, 0.5006, 0.5999], ["N", 0.497, 0.8376, 0.5989], ["N", 0.4963, 0.3368, 0.6019], ["N", 0.6622, 0.6694, 0.5997], ["N", 0.8358, 0.0046, 0.5991], ["N", 0.6709, 0.1709, 0.6001], ["N", 0.8349, 0.5055, 0.6006], ["N", 0.9974, 0.8345, 0.6006], ["N", 0.0017, 0.3371, 0.6005], ["Ga", 0.1658, 0.6665, 0.5562], ["Ga", 0.3335, 0.9999, 0.5562], ["Ga", 0.1659, 0.1669, 0.5573], ["Ga", 0.3339, 0.4994, 0.557], ["Ga", 0.4994, 0.8342, 0.5563], ["Ga", 0.499, 0.3341, 0.5577], ["Ga", 0.6658, 0.6662, 0.557], ["Ga", 0.8345, 0.0013, 0.5567], ["Ga", 0.6675, 0.167, 0.557], ["Ga", 0.8344, 0.5015, 0.5575], ["Ga", 0.9992, 0.8333, 0.5574], ["Ga", 0.0004, 0.334, 0.5574], ["N", 0.0, 0.5, 0.5429], ["N", 0.1667, 0.8333, 0.5429], ["N", 0.0, 0.0, 0.5429], ["N", 0.1667, 0.3333, 0.5429], ["N", 0.3333, 0.6667, 0.5429], ["N", 0.3333, 0.1667, 0.5429], ["N", 0.5, 0.5, 0.5429], ["N", 0.6667, 0.8333, 0.5429], ["N", 0.5, 0.0, 0.5429], ["N", 0.6667, 0.3333, 0.5429], ["N", 0.8333, 0.6667, 0.5429], ["N", 0.8333, 0.1667, 0.5429], ["Ga", 0.0, 0.5, 0.5001], ["Ga", 0.1667, 0.8333, 0.5001], ["Ga", 0.0, 0.0, 0.5001], ["Ga", 0.1667, 0.3333, 0.5001], ["Ga", 0.3333, 0.6667, 0.5001], ["Ga", 0.3333, 0.1667, 0.5001], ["Ga", 0.5, 0.5, 0.5001], ["Ga", 0.6667, 0.8333, 0.5001], ["Ga", 0.5, 0.0, 0.5001], ["Ga", 0.6667, 0.3333, 0.5001], ["Ga", 0.8333, 0.6667, 0.5001], ["Ga", 0.8333, 0.1667, 0.5001], ["N", 0.1667, 0.6667, 0.4861], ["N", 0.3333, 1.0, 0.4861], ["N", 0.1667, 0.1667, 0.4861], ["N", 0.3333, 0.5, 0.4861], ["N", 0.5, 0.8333, 0.4861], ["N", 0.5, 0.3333, 0.4861], ["N", 0.6667, 0.6667, 0.4861], ["N", 0.8333, 1.0, 0.4861], ["N", 0.6667, 0.1667, 0.4861], ["N", 0.8333, 0.5, 0.4861], ["N", 0.0, 0.8333, 0.4861], ["N", 1.0, 0.3333, 0.4861], ["Ga", 0.1667, 0.6667, 0.4433], ["Ga", 0.3333, 1.0, 0.4433], ["Ga", 0.1667, 0.1667, 0.4433], ["Ga", 0.3333, 0.5, 0.4433], ["Ga", 0.5, 0.8333, 0.4433], ["Ga", 0.5, 0.3333, 0.4433], ["Ga", 0.6667, 0.6667, 0.4433], ["Ga", 0.8333, 1.0, 0.4433], ["Ga", 0.6667, 0.1667, 0.4433], ["Ga", 0.8333, 0.5, 0.4433], ["Ga", 0.0, 0.8333, 0.4433], ["Ga", 1.0, 0.3333, 0.4433], ["N", 0.0, 0.5, 0.4293], ["N", 0.1667, 0.8333, 0.4293], ["N", 0.0, 0.0, 0.4293], ["N", 0.1667, 0.3333, 0.4293], ["N", 0.3333, 0.6667, 0.4293], ["N", 0.3333, 0.1667, 0.4293], ["N", 0.5, 0.5, 0.4293], ["N", 0.6667, 0.8333, 0.4293], ["N", 0.5, 0.0, 0.4293], ["N", 0.6667, 0.3333, 0.4293], ["N", 0.8333, 0.6667, 0.4293], ["N", 0.8333, 0.1667, 0.4293], ["Ga", 0.0, 0.5, 0.3865], ["Ga", 0.1667, 0.8333, 0.3865], ["Ga", 0.0, 0.0, 0.3865], ["Ga", 0.1667, 0.3333, 0.3865], ["Ga", 0.3333, 0.6667, 0.3865], ["Ga", 0.3333, 0.1667, 0.3865], ["Ga", 0.5, 0.5, 0.3865], ["Ga", 0.6667, 0.8333, 0.3865], ["Ga", 0.5, 0.0, 0.3865], ["Ga", 0.6667, 0.3333, 0.3865], ["Ga", 0.8333, 0.6667, 0.3865], ["Ga", 0.8333, 0.1667, 0.3865], ["N", 0.1667, 0.6667, 0.3725], ["N", 0.3333, 1.0, 0.3725], ["N", 0.1667, 0.1667, 0.3725], ["N", 0.3333, 0.5, 0.3725], ["N", 0.5, 0.8333, 0.3725], ["N", 0.5, 0.3333, 0.3725], ["N", 0.6667, 0.6667, 0.3725], ["N", 0.8333, 1.0, 0.3725], ["N", 0.6667, 0.1667, 0.3725], ["N", 0.8333, 0.5, 0.3725], ["N", 0.0, 0.8333, 0.3725], ["N", 1.0, 0.3333, 0.3725], ["H", 0.3333, 1.0, 0.3502], ["H", 0.1667, 0.1667, 0.3502], ["H", 0.3333, 0.5, 0.3502], ["H", 0.5, 0.8333, 0.3502], ["H", 0.6667, 0.6667, 0.3502], ["H", 0.6667, 0.1667, 0.3502], ["H", 0.8333, 0.5, 0.3502], ["H", 0.0, 0.8333, 0.3502], ["H", 1.0, 0.3333, 0.3502], ["Ga", 0.0047, 0.5023, 0.0006], ["Ga", 0.1694, 0.8337, 0.0006], ["Ga", 0.0046, 0.9964, 0.0], ["Ga", 0.1714, 0.3351, 0.0025], ["Ga", 0.3413, 0.6677, 0.0004], ["Ga", 0.3427, 0.1641, 0.9979], ["Ga", 0.5037, 0.4934, 0.9986], ["Ga", 0.6717, 0.8296, 0.997], ["Ga", 0.5022, 0.9975, 0.0018], ["Ga", 0.6735, 0.3362, 0.0025], ["Ga", 0.8433, 0.6665, 0.9978], ["Ga", 0.8357, 0.164, 0.0026], ["N", 0.1738, 0.6673, 0.0135], ["N", 0.3364, 0.9996, 0.0149], ["N", 0.1742, 0.1669, 0.0123], ["N", 0.3404, 0.5007, 0.0144], ["N", 0.5085, 0.8323, 0.0143], ["N", 0.5016, 0.3301, 0.0146], ["N", 0.6716, 0.6629, 0.0114], ["N", 0.8357, 0.9957, 0.0134], ["N", 0.6694, 0.1656, 0.0144], ["N", 0.8409, 0.5029, 0.0152], ["N", 0.003, 0.8312, 0.0151], ["N", 0.003, 0.3335, 0.015], ["Ga", 0.1678, 0.6671, 0.0565], ["Ga", 0.3334, 0.0004, 0.0569], ["Ga", 0.1681, 0.1661, 0.0561], ["Ga", 0.3352, 0.5008, 0.0569], ["Ga", 0.5016, 0.8329, 0.0567], ["Ga", 0.4992, 0.3328, 0.0568], ["Ga", 0.6677, 0.6662, 0.0553], ["Ga", 0.8331, 0.9981, 0.0564], ["Ga", 0.6666, 0.1666, 0.0572], ["Ga", 0.8348, 0.5016, 0.0571], ["Ga", 0.9999, 0.8323, 0.0569], ["Ga", 0.0004, 0.334, 0.0574], ["N", 0.0, 0.5, 0.0708], ["N", 0.1667, 0.8333, 0.0708], ["N", 0.0, 0.0, 0.0708], ["N", 0.1667, 0.3333, 0.0708], ["N", 0.3333, 0.6667, 0.0708], ["N", 0.3333, 0.1667, 0.0708], ["N", 0.5, 0.5, 0.0708], ["N", 0.6667, 0.8333, 0.0708], ["N", 0.5, 0.0, 0.0708], ["N", 0.6667, 0.3333, 0.0708], ["N", 0.8333, 0.6667, 0.0708], ["N", 0.8333, 0.1667, 0.0708], ["Ga", 0.0, 0.5, 0.1136], ["Ga", 0.1667, 0.8333, 0.1136], ["Ga", 0.0, 0.0, 0.1136], ["Ga", 0.1667, 0.3333, 0.1136], ["Ga", 0.3333, 0.6667, 0.1136], ["Ga", 0.3333, 0.1667, 0.1136], ["Ga", 0.5, 0.5, 0.1136], ["Ga", 0.6667, 0.8333, 0.1136], ["Ga", 0.5, 0.0, 0.1136], ["Ga", 0.6667, 0.3333, 0.1136], ["Ga", 0.8333, 0.6667, 0.1136], ["Ga", 0.8333, 0.1667, 0.1136], ["N", 0.1667, 0.6667, 0.1276], ["N", 0.3333, 1.0, 0.1276], ["N", 0.1667, 0.1667, 0.1276], ["N", 0.3333, 0.5, 0.1276], ["N", 0.5, 0.8333, 0.1276], ["N", 0.5, 0.3333, 0.1276], ["N", 0.6667, 0.6667, 0.1276], ["N", 0.8333, 1.0, 0.1276], ["N", 0.6667, 0.1667, 0.1276], ["N", 0.8333, 0.5, 0.1276], ["N", 0.0, 0.8333, 0.1276], ["N", 1.0, 0.3333, 0.1276], ["Ga", 0.1667, 0.6667, 0.1704], ["Ga", 0.3333, 1.0, 0.1704], ["Ga", 0.1667, 0.1667, 0.1704], ["Ga", 0.3333, 0.5, 0.1704], ["Ga", 0.5, 0.8333, 0.1704], ["Ga", 0.5, 0.3333, 0.1704], ["Ga", 0.6667, 0.6667, 0.1704], ["Ga", 0.8333, 1.0, 0.1704], ["Ga", 0.6667, 0.1667, 0.1704], ["Ga", 0.8333, 0.5, 0.1704], ["Ga", 0.0, 0.8333, 0.1704], ["Ga", 1.0, 0.3333, 0.1704], ["N", 0.0, 0.5, 0.1844], ["N", 0.1667, 0.8333, 0.1844], ["N", 0.0, 0.0, 0.1844], ["N", 0.1667, 0.3333, 0.1844], ["N", 0.3333, 0.6667, 0.1844], ["N", 0.3333, 0.1667, 0.1844], ["N", 0.5, 0.5, 0.1844], ["N", 0.6667, 0.8333, 0.1844], ["N", 0.5, 0.0, 0.1844], ["N", 0.6667, 0.3333, 0.1844], ["N", 0.8333, 0.6667, 0.1844], ["N", 0.8333, 0.1667, 0.1844], ["Ga", 0.0, 0.5, 0.2272], ["Ga", 0.1667, 0.8333, 0.2272], ["Ga", 0.0, 0.0, 0.2272], ["Ga", 0.1667, 0.3333, 0.2272], ["Ga", 0.3333, 0.6667, 0.2272], ["Ga", 0.3333, 0.1667, 0.2272], ["Ga", 0.5, 0.5, 0.2272], ["Ga", 0.6667, 0.8333, 0.2272], ["Ga", 0.5, 0.0, 0.2272], ["Ga", 0.6667, 0.3333, 0.2272], ["Ga", 0.8333, 0.6667, 0.2272], ["Ga", 0.8333, 0.1667, 0.2272], ["N", 0.1667, 0.6667, 0.2412], ["N", 0.3333, 1.0, 0.2412], ["N", 0.1667, 0.1667, 0.2412], ["N", 0.3333, 0.5, 0.2412], ["N", 0.5, 0.8333, 0.2412], ["N", 0.5, 0.3333, 0.2412], ["N", 0.6667, 0.6667, 0.2412], ["N", 0.8333, 1.0, 0.2412], ["N", 0.6667, 0.1667, 0.2412], ["N", 0.8333, 0.5, 0.2412], ["N", 0.0, 0.8333, 0.2412], ["N", 1.0, 0.3333, 0.2412], ["H", 0.3333, 1.0, 0.2636], ["H", 0.1667, 0.1667, 0.2636], ["H", 0.3333, 0.5, 0.2636], ["H", 0.5, 0.8333, 0.2636], ["H", 0.6667, 0.6667, 0.2636], ["H", 0.6667, 0.1667, 0.2636], ["H", 0.8333, 0.5, 0.2636], ["H", 0.0, 0.8333, 0.2636], ["H", 1.0, 0.3333, 0.2636], ["O", 0.5889, 0.1848, 0.9169], ["O", 0.997, 0.4943, 0.96], ["O", 0.6467, 0.4996, 0.7037], ["Nb", 0.4573, 0.939, 0.7684], ["Al", 0.3356, 0.9725, 0.9402], ["Nb", 0.0355, 0.8648, 0.9318], ["O", 0.8532, 0.2541, 0.761], ["O", 0.6682, 0.3507, 0.6526], ["Al", 0.3313, 0.115, 0.7304], ["O", 0.0299, 0.5044, 0.6549], ["O", 0.4567, 0.7688, 0.7873], ["O", 0.8526, 0.6284, 0.8634], ["Al", 0.3227, 0.5187, 0.671], ["Al", 0.9223, 0.0751, 0.8908], ["O", 0.5504, 0.9213, 0.7322], ["O", 0.8112, 0.6396, 0.783], ["O", 0.7247, 0.801, 0.6983], ["Al", 0.8436, 0.22, 0.7251], ["O", 0.3255, 0.9203, 0.8023], ["O", 0.0109, 0.9716, 0.9611], ["O", 0.9952, 0.9075, 0.8057], ["O", 0.8881, 0.68, 0.9585], ["O", 0.3507, 0.8251, 0.6885], ["O", 0.0024, 0.3516, 0.708], ["Al", 0.6402, 0.5151, 0.7997], ["O", 0.4658, 0.3738, 0.7904], ["O", 0.7801, 0.1118, 0.8826], ["Al", 0.306, 0.3255, 0.7698], ["Al", 0.0908, 0.5181, 0.7271], ["Al", 0.0137, 0.3469, 0.6692], ["O", 0.6658, 0.895, 0.6497], ["O", 0.9688, 0.9935, 0.6554], ["O", 0.8821, 0.9159, 0.9097], ["Nb", 0.9929, 0.3177, 0.9407], ["O", 0.5806, 0.8519, 0.9077], ["O", 0.8575, 0.1775, 0.9621], ["Al", 0.3403, 0.4971, 0.9462], ["Al", 0.3803, 0.3165, 0.8266], ["Al", 0.4492, 0.8492, 0.8852], ["O", 0.7176, 0.343, 0.8671], ["O", 0.4633, 0.4514, 0.9585], ["O", 0.3858, 0.6963, 0.8643], ["Al", 0.8081, 0.1562, 0.7912], ["Nb", 0.6634, 0.5107, 0.8787], ["Al", 0.1325, 0.7889, 0.7316], ["O", 0.5074, 0.687, 0.7338], ["O", 0.6381, 0.0104, 0.7863], ["O", 0.9404, 0.1212, 0.8002], ["O", 0.2777, 0.1282, 0.8413], ["O", 0.273, 0.222, 0.7403], ["O", 0.4893, 0.3636, 0.899], ["O", 0.1805, 0.8164, 0.652], ["O", 0.176, 0.3593, 0.6569], ["Nb", 0.3321, 0.9868, 0.6733], ["Nb", 0.2631, 0.5139, 0.871], ["O", 0.5084, 0.9855, 0.8594], ["O", 0.2287, 0.9557, 0.7114], ["Al", 0.7036, 0.8043, 0.9186], ["O", 0.4768, 0.9642, 0.9625], ["O", 0.2635, 0.5687, 0.7039], ["O", 0.0169, 0.6205, 0.8196], ["O", 0.8131, 0.0515, 0.713], ["Nb", 0.6252, 0.3303, 0.6912], ["Nb", 0.0393, 0.6612, 0.8585], ["O", 0.6854, 0.3784, 0.964], ["Al", 0.8991, 0.8174, 0.7732], ["Nb", 0.8163, 0.9796, 0.6738], ["Nb", 0.3575, 0.0118, 0.8366], ["Al", 0.1856, 0.6758, 0.6723], ["O", 0.3054, 0.4056, 0.8479], ["O", 0.7305, 0.4757, 0.9163], ["O", 0.5151, 0.1754, 0.8247], ["O", 0.0845, 0.6522, 0.7052], ["O", 0.0071, 0.6919, 0.9109], ["O", 0.8908, 0.3725, 0.9151], ["Al", 0.6758, 0.8579, 0.7321], ["Nb", 0.5453, 0.3128, 0.9338], ["O", 0.2886, 0.4703, 0.7654], ["O", 0.1735, 0.3766, 0.9622], ["O", 0.4431, 0.1789, 0.6982], ["O", 0.2189, 0.238, 0.8025], ["O", 0.6523, 0.8231, 0.9562], ["Al", 0.6376, 0.8294, 0.7989], ["O", 0.017, 0.5512, 0.7578], ["O", 0.7324, 0.2724, 0.7091], ["O", 0.7695, 0.195, 0.8267], ["O", 0.4984, 0.042, 0.6527], ["O", 0.3745, 0.6633, 0.9598], ["O", 0.2039, 0.9857, 0.916], ["O", 0.181, 0.8567, 0.961], ["O", 0.0082, 0.0876, 0.8587], ["Al", 0.743, 0.2488, 0.8947], ["O", 0.6973, 0.9013, 0.8332], ["O", 0.7898, 0.6739, 0.6537], ["O", 0.3076, 0.6444, 0.6503], ["O", 0.7643, 0.8654, 0.7659], ["O", 0.2888, 0.7837, 0.746], ["Al", 0.9124, 0.5524, 0.7863], ["O", 0.3911, 0.155, 0.9578], ["Nb", 0.0587, 0.0836, 0.8202], ["Al", 0.6895, 0.0387, 0.8482], ["Al", 0.8954, 0.5454, 0.9352], ["O", 0.8738, 0.183, 0.656], ["O", 0.5814, 0.6416, 0.7953], ["Al", 0.6646, 0.6338, 0.6798], ["O", 0.0282, 0.2225, 0.9123], ["O", 0.5701, 0.4499, 0.84], ["O", 0.7479, 0.4192, 0.8021], ["O", 0.3644, 0.8565, 0.9167], ["O", 0.1989, 0.8395, 0.8586], ["O", 0.4348, 0.0845, 0.7552], ["O", 0.6495, 0.6529, 0.8972], ["Al", 0.6901, 0.2992, 0.83], ["Al", 0.49, 0.8334, 0.9424], ["O", 0.2759, 0.092, 0.6505], ["Al", 0.4436, 0.6196, 0.7702], ["Al", 0.3936, 0.7531, 0.7189], ["O", 0.4905, 0.5415, 0.6599], ["O", 0.2913, 0.4915, 0.9099], ["O", 0.0209, 0.829, 0.7489], ["O", 0.0944, 0.5238, 0.8682]]}, "structure_after_r2scan": {"lattice_angstrom": [[9.567, 5.524, 0.0], [-9.567, 5.524, 0.0], [0.0, 0.0, 45.716]], "sites_fractional": [["Ga", 0.0, 0.5039, 0.6142], ["Ga", 0.1639, 0.8339, 0.6118], ["Ga", 0.9981, 0.0003, 0.6148], ["Ga", 0.1663, 0.3364, 0.6145], ["Ga", 0.3289, 0.6686, 0.611], ["Ga", 0.3253, 0.1604, 0.6133], ["Ga", 0.4984, 0.5073, 0.6163], ["Ga", 0.6632, 0.8388, 0.611], ["Ga", 0.4989, 0.0048, 0.6138], ["Ga", 0.6646, 0.3358, 0.6129], ["Ga", 0.8264, 0.6687, 0.6159], ["Ga", 0.8347, 0.1686, 0.6142], ["N", 0.1617, 0.6667, 0.5981], ["N", 0.3319, 0.9995, 0.598], ["N", 0.1617, 0.1688, 0.6004], ["N", 0.3325, 0.5, 0.5999], ["N", 0.4953, 0.8372, 0.599], ["N", 0.4938, 0.3356, 0.6017], ["N", 0.6602, 0.669, 0.5996], ["N", 0.8345, 0.0039, 0.599], ["N", 0.6689, 0.1699, 0.6003], ["N", 0.8326, 0.5042, 0.6006], ["N", 0.9953, 0.8338, 0.6006], ["N", 0.0, 0.3362, 0.6003], ["Ga", 0.1655, 0.6664, 0.5562], ["Ga", 0.3335, 0.9997, 0.5563], ["Ga", 0.1655, 0.1669, 0.5574], ["Ga", 0.3337, 0.4992, 0.5571], ["Ga", 0.4992, 0.8343, 0.5565], ["Ga", 0.4985, 0.334, 0.5578], ["Ga", 0.6656, 0.6662, 0.5571], ["Ga", 0.8344, 0.0012, 0.5567], ["Ga", 0.6672, 0.1668, 0.5572], ["Ga", 0.8341, 0.5014, 0.5576], ["Ga", 0.9988, 0.8333, 0.5575], ["Ga", 0.0002, 0.3338, 0.5574], ["N", 0.0, 0.5, 0.5429], ["N", 0.1667, 0.8333, 0.5429], ["N", 0.0, 0.0, 0.5429], ["N", 0.1667, 0.3333, 0.5429], ["N", 0.3333, 0.6667, 0.5429], ["N", 0.3333, 0.1667, 0.5429], ["N", 0.5, 0.5, 0.5429], ["N", 0.6667, 0.8333, 0.5429], ["N", 0.5, 0.0, 0.5429], ["N", 0.6667, 0.3333, 0.5429], ["N", 0.8333, 0.6667, 0.5429], ["N", 0.8333, 0.1667, 0.5429], ["Ga", 0.0, 0.5, 0.5001], ["Ga", 0.1667, 0.8333, 0.5001], ["Ga", 0.0, 0.0, 0.5001], ["Ga", 0.1667, 0.3333, 0.5001], ["Ga", 0.3333, 0.6667, 0.5001], ["Ga", 0.3333, 0.1667, 0.5001], ["Ga", 0.5, 0.5, 0.5001], ["Ga", 0.6667, 0.8333, 0.5001], ["Ga", 0.5, 0.0, 0.5001], ["Ga", 0.6667, 0.3333, 0.5001], ["Ga", 0.8333, 0.6667, 0.5001], ["Ga", 0.8333, 0.1667, 0.5001], ["N", 0.1667, 0.6667, 0.4861], ["N", 0.3333, 1.0, 0.4861], ["N", 0.1667, 0.1667, 0.4861], ["N", 0.3333, 0.5, 0.4861], ["N", 0.5, 0.8333, 0.4861], ["N", 0.5, 0.3333, 0.4861], ["N", 0.6667, 0.6667, 0.4861], ["N", 0.8333, 1.0, 0.4861], ["N", 0.6667, 0.1667, 0.4861], ["N", 0.8333, 0.5, 0.4861], ["N", 0.0, 0.8333, 0.4861], ["N", 1.0, 0.3333, 0.4861], ["Ga", 0.1667, 0.6667, 0.4433], ["Ga", 0.3333, 1.0, 0.4433], ["Ga", 0.1667, 0.1667, 0.4433], ["Ga", 0.3333, 0.5, 0.4433], ["Ga", 0.5, 0.8333, 0.4433], ["Ga", 0.5, 0.3333, 0.4433], ["Ga", 0.6667, 0.6667, 0.4433], ["Ga", 0.8333, 1.0, 0.4433], ["Ga", 0.6667, 0.1667, 0.4433], ["Ga", 0.8333, 0.5, 0.4433], ["Ga", 0.0, 0.8333, 0.4433], ["Ga", 1.0, 0.3333, 0.4433], ["N", 0.0, 0.5, 0.4293], ["N", 0.1667, 0.8333, 0.4293], ["N", 0.0, 0.0, 0.4293], ["N", 0.1667, 0.3333, 0.4293], ["N", 0.3333, 0.6667, 0.4293], ["N", 0.3333, 0.1667, 0.4293], ["N", 0.5, 0.5, 0.4293], ["N", 0.6667, 0.8333, 0.4293], ["N", 0.5, 0.0, 0.4293], ["N", 0.6667, 0.3333, 0.4293], ["N", 0.8333, 0.6667, 0.4293], ["N", 0.8333, 0.1667, 0.4293], ["Ga", 0.0, 0.5, 0.3865], ["Ga", 0.1667, 0.8333, 0.3865], ["Ga", 0.0, 0.0, 0.3865], ["Ga", 0.1667, 0.3333, 0.3865], ["Ga", 0.3333, 0.6667, 0.3865], ["Ga", 0.3333, 0.1667, 0.3865], ["Ga", 0.5, 0.5, 0.3865], ["Ga", 0.6667, 0.8333, 0.3865], ["Ga", 0.5, 0.0, 0.3865], ["Ga", 0.6667, 0.3333, 0.3865], ["Ga", 0.8333, 0.6667, 0.3865], ["Ga", 0.8333, 0.1667, 0.3865], ["N", 0.1667, 0.6667, 0.3725], ["N", 0.3333, 1.0, 0.3725], ["N", 0.1667, 0.1667, 0.3725], ["N", 0.3333, 0.5, 0.3725], ["N", 0.5, 0.8333, 0.3725], ["N", 0.5, 0.3333, 0.3725], ["N", 0.6667, 0.6667, 0.3725], ["N", 0.8333, 1.0, 0.3725], ["N", 0.6667, 0.1667, 0.3725], ["N", 0.8333, 0.5, 0.3725], ["N", 0.0, 0.8333, 0.3725], ["N", 1.0, 0.3333, 0.3725], ["H", 0.3333, 1.0, 0.3502], ["H", 0.1667, 0.1667, 0.3502], ["H", 0.3333, 0.5, 0.3502], ["H", 0.5, 0.8333, 0.3502], ["H", 0.6667, 0.6667, 0.3502], ["H", 0.6667, 0.1667, 0.3502], ["H", 0.8333, 0.5, 0.3502], ["H", 0.0, 0.8333, 0.3502], ["H", 1.0, 0.3333, 0.3502], ["Ga", 0.0027, 0.5009, 0.0008], ["Ga", 0.167, 0.8329, 0.001], ["Ga", 0.0015, 0.9942, 0.9996], ["Ga", 0.168, 0.333, 0.0023], ["Ga", 0.3387, 0.6665, 0.0005], ["Ga", 0.3403, 0.1633, 0.9979], ["Ga", 0.5015, 0.4927, 0.9988], ["Ga", 0.6684, 0.8295, 0.9966], ["Ga", 0.4996, 0.9966, 0.0014], ["Ga", 0.6724, 0.336, 0.0015], ["Ga", 0.8409, 0.6663, 0.9986], ["Ga", 0.8337, 0.1627, 0.0025], ["N", 0.1718, 0.6665, 0.0136], ["N", 0.3346, 0.9991, 0.0149], ["N", 0.1714, 0.1651, 0.0121], ["N", 0.3378, 0.499, 0.0143], ["N", 0.5058, 0.8315, 0.0141], ["N", 0.5011, 0.3295, 0.0142], ["N", 0.6691, 0.6631, 0.0114], ["N", 0.8335, 0.9945, 0.0133], ["N", 0.6675, 0.1652, 0.0139], ["N", 0.8387, 0.5017, 0.0152], ["N", 0.0014, 0.8308, 0.0153], ["N", 0.0007, 0.3321, 0.015], ["Ga", 0.1675, 0.667, 0.0566], ["Ga", 0.3333, 0.0004, 0.0569], ["Ga", 0.1677, 0.1657, 0.056], ["Ga", 0.3347, 0.5005, 0.0569], ["Ga", 0.5014, 0.833, 0.0566], ["Ga", 0.4994, 0.3327, 0.0566], ["Ga", 0.6673, 0.6664, 0.0553], ["Ga", 0.8328, 0.9979, 0.0563], ["Ga", 0.6663, 0.1666, 0.0569], ["Ga", 0.8343, 0.5012, 0.0571], ["Ga", 0.9998, 0.8325, 0.057], ["Ga", 0.0001, 0.3338, 0.0574], ["N", 0.0, 0.5, 0.0708], ["N", 0.1667, 0.8333, 0.0708], ["N", 0.0, 0.0, 0.0708], ["N", 0.1667, 0.3333, 0.0708], ["N", 0.3333, 0.6667, 0.0708], ["N", 0.3333, 0.1667, 0.0708], ["N", 0.5, 0.5, 0.0708], ["N", 0.6667, 0.8333, 0.0708], ["N", 0.5, 0.0, 0.0708], ["N", 0.6667, 0.3333, 0.0708], ["N", 0.8333, 0.6667, 0.0708], ["N", 0.8333, 0.1667, 0.0708], ["Ga", 0.0, 0.5, 0.1136], ["Ga", 0.1667, 0.8333, 0.1136], ["Ga", 0.0, 0.0, 0.1136], ["Ga", 0.1667, 0.3333, 0.1136], ["Ga", 0.3333, 0.6667, 0.1136], ["Ga", 0.3333, 0.1667, 0.1136], ["Ga", 0.5, 0.5, 0.1136], ["Ga", 0.6667, 0.8333, 0.1136], ["Ga", 0.5, 0.0, 0.1136], ["Ga", 0.6667, 0.3333, 0.1136], ["Ga", 0.8333, 0.6667, 0.1136], ["Ga", 0.8333, 0.1667, 0.1136], ["N", 0.1667, 0.6667, 0.1276], ["N", 0.3333, 1.0, 0.1276], ["N", 0.1667, 0.1667, 0.1276], ["N", 0.3333, 0.5, 0.1276], ["N", 0.5, 0.8333, 0.1276], ["N", 0.5, 0.3333, 0.1276], ["N", 0.6667, 0.6667, 0.1276], ["N", 0.8333, 1.0, 0.1276], ["N", 0.6667, 0.1667, 0.1276], ["N", 0.8333, 0.5, 0.1276], ["N", 0.0, 0.8333, 0.1276], ["N", 1.0, 0.3333, 0.1276], ["Ga", 0.1667, 0.6667, 0.1704], ["Ga", 0.3333, 1.0, 0.1704], ["Ga", 0.1667, 0.1667, 0.1704], ["Ga", 0.3333, 0.5, 0.1704], ["Ga", 0.5, 0.8333, 0.1704], ["Ga", 0.5, 0.3333, 0.1704], ["Ga", 0.6667, 0.6667, 0.1704], ["Ga", 0.8333, 1.0, 0.1704], ["Ga", 0.6667, 0.1667, 0.1704], ["Ga", 0.8333, 0.5, 0.1704], ["Ga", 0.0, 0.8333, 0.1704], ["Ga", 1.0, 0.3333, 0.1704], ["N", 0.0, 0.5, 0.1844], ["N", 0.1667, 0.8333, 0.1844], ["N", 0.0, 0.0, 0.1844], ["N", 0.1667, 0.3333, 0.1844], ["N", 0.3333, 0.6667, 0.1844], ["N", 0.3333, 0.1667, 0.1844], ["N", 0.5, 0.5, 0.1844], ["N", 0.6667, 0.8333, 0.1844], ["N", 0.5, 0.0, 0.1844], ["N", 0.6667, 0.3333, 0.1844], ["N", 0.8333, 0.6667, 0.1844], ["N", 0.8333, 0.1667, 0.1844], ["Ga", 0.0, 0.5, 0.2272], ["Ga", 0.1667, 0.8333, 0.2272], ["Ga", 0.0, 0.0, 0.2272], ["Ga", 0.1667, 0.3333, 0.2272], ["Ga", 0.3333, 0.6667, 0.2272], ["Ga", 0.3333, 0.1667, 0.2272], ["Ga", 0.5, 0.5, 0.2272], ["Ga", 0.6667, 0.8333, 0.2272], ["Ga", 0.5, 0.0, 0.2272], ["Ga", 0.6667, 0.3333, 0.2272], ["Ga", 0.8333, 0.6667, 0.2272], ["Ga", 0.8333, 0.1667, 0.2272], ["N", 0.1667, 0.6667, 0.2412], ["N", 0.3333, 1.0, 0.2412], ["N", 0.1667, 0.1667, 0.2412], ["N", 0.3333, 0.5, 0.2412], ["N", 0.5, 0.8333, 0.2412], ["N", 0.5, 0.3333, 0.2412], ["N", 0.6667, 0.6667, 0.2412], ["N", 0.8333, 1.0, 0.2412], ["N", 0.6667, 0.1667, 0.2412], ["N", 0.8333, 0.5, 0.2412], ["N", 0.0, 0.8333, 0.2412], ["N", 1.0, 0.3333, 0.2412], ["H", 0.3333, 1.0, 0.2636], ["H", 0.1667, 0.1667, 0.2636], ["H", 0.3333, 0.5, 0.2636], ["H", 0.5, 0.8333, 0.2636], ["H", 0.6667, 0.6667, 0.2636], ["H", 0.6667, 0.1667, 0.2636], ["H", 0.8333, 0.5, 0.2636], ["H", 0.0, 0.8333, 0.2636], ["H", 1.0, 0.3333, 0.2636], ["O", 0.5748, 0.1825, 0.9166], ["O", 0.9928, 0.4907, 0.9603], ["O", 0.6402, 0.4957, 0.7036], ["Nb", 0.4467, 0.9317, 0.7677], ["Al", 0.328, 0.9708, 0.9402], ["Nb", 0.0274, 0.8544, 0.9324], ["O", 0.8338, 0.2507, 0.7612], ["O", 0.6551, 0.3468, 0.6525], ["Al", 0.3198, 0.1108, 0.7307], ["O", 0.024, 0.5002, 0.6548], ["O", 0.4433, 0.761, 0.7854], ["O", 0.849, 0.6263, 0.8645], ["Al", 0.3164, 0.5174, 0.671], ["Al", 0.9073, 0.0751, 0.8908], ["O", 0.5368, 0.9108, 0.7303], ["O", 0.8024, 0.6307, 0.7816], ["O", 0.7136, 0.7949, 0.6978], ["Al", 0.8336, 0.2162, 0.7255], ["O", 0.3297, 0.9234, 0.8028], ["O", 0.999, 0.9634, 0.9607], ["O", 0.9528, 0.9022, 0.8039], ["O", 0.8812, 0.6752, 0.9592], ["O", 0.3379, 0.8201, 0.6883], ["O", 0.9921, 0.3484, 0.7083], ["Al", 0.6344, 0.517, 0.7988], ["O", 0.4617, 0.3758, 0.789], ["O", 0.7641, 0.1099, 0.882], ["Al", 0.2919, 0.3125, 0.7721], ["Al", 0.0752, 0.5147, 0.727], ["Al", 0.0076, 0.343, 0.6697], ["O", 0.6634, 0.8962, 0.6494], ["O", 0.9638, 0.9915, 0.6554], ["O", 0.8684, 0.9184, 0.9094], ["Nb", 0.9851, 0.3167, 0.9407], ["O", 0.5623, 0.8426, 0.9069], ["O", 0.8537, 0.1732, 0.9618], ["Al", 0.3337, 0.4928, 0.9468], ["Al", 0.3934, 0.3203, 0.8262], ["Al", 0.4228, 0.8325, 0.885], ["O", 0.7054, 0.3422, 0.8672], ["O", 0.4597, 0.4497, 0.9586], ["O", 0.3708, 0.6774, 0.8646], ["Al", 0.789, 0.1564, 0.7924], ["Nb", 0.6605, 0.5165, 0.8787], ["Al", 0.1212, 0.7868, 0.7311], ["O", 0.4891, 0.6731, 0.7331], ["O", 0.6304, 0.001, 0.7833], ["O", 0.9345, 0.1446, 0.8028], ["O", 0.1794, 0.0168, 0.8409], ["O", 0.2542, 0.2094, 0.7421], ["O", 0.4822, 0.3619, 0.8984], ["O", 0.1718, 0.8119, 0.6518], ["O", 0.1709, 0.358, 0.6568], ["Nb", 0.3229, 0.9824, 0.6734], ["Nb", 0.2536, 0.4941, 0.8716], ["O", 0.487, 0.9756, 0.8606], ["O", 0.2189, 0.9527, 0.7111], ["Al", 0.6925, 0.8062, 0.9183], ["O", 0.4693, 0.9618, 0.9622], ["O", 0.2494, 0.5644, 0.7031], ["O", 0.9975, 0.5984, 0.8206], ["O", 0.8071, 0.0523, 0.7121], ["Nb", 0.6152, 0.3251, 0.6912], ["Nb", 0.0264, 0.6344, 0.8596], ["O", 0.689, 0.3786, 0.9627], ["Al", 0.8817, 0.808, 0.7714], ["Nb", 0.8118, 0.9767, 0.6743], ["Nb", 0.3209, 0.9851, 0.8389], ["Al", 0.1756, 0.6706, 0.6723], ["O", 0.3064, 0.3904, 0.8492], ["O", 0.7191, 0.4778, 0.9164], ["O", 0.4549, 0.1928, 0.8335], ["O", 0.0721, 0.6488, 0.705], ["O", 0.9958, 0.6802, 0.9123], ["O", 0.8731, 0.367, 0.9163], ["Al", 0.6564, 0.8432, 0.7312], ["Nb", 0.537, 0.3147, 0.9335], ["O", 0.2743, 0.4576, 0.7678], ["O", 0.1665, 0.3707, 0.962], ["O", 0.431, 0.1774, 0.6983], ["O", 0.2218, 0.2163, 0.8058], ["O", 0.6423, 0.8224, 0.9559], ["Al", 0.6265, 0.8271, 0.7975], ["O", 0.0027, 0.5434, 0.7581], ["O", 0.723, 0.2657, 0.7081], ["O", 0.7124, 0.1747, 0.8256], ["O", 0.4906, 0.0387, 0.6531], ["O", 0.3659, 0.6587, 0.9598], ["O", 0.1945, 0.9777, 0.9158], ["O", 0.1742, 0.8543, 0.9613], ["O", 0.9901, 0.0863, 0.8585], ["Al", 0.7289, 0.246, 0.8948], ["O", 0.6791, 0.8994, 0.8321], ["O", 0.7839, 0.6703, 0.6535], ["O", 0.3013, 0.6423, 0.6501], ["O", 0.7489, 0.8556, 0.7636], ["O", 0.2752, 0.7784, 0.7454], ["Al", 0.8942, 0.5354, 0.7868], ["O", 0.3834, 0.1538, 0.9576], ["Nb", 0.0376, 0.0758, 0.8205], ["Al", 0.6637, 0.0285, 0.849], ["Al", 0.8779, 0.5323, 0.9371], ["O", 0.8704, 0.1811, 0.6555], ["O", 0.5736, 0.6409, 0.7944], ["Al", 0.6581, 0.6289, 0.6794], ["O", 0.0183, 0.2287, 0.9103], ["O", 0.5767, 0.4631, 0.8386], ["O", 0.7251, 0.4052, 0.8018], ["O", 0.3492, 0.8477, 0.9175], ["O", 0.2002, 0.7994, 0.8603], ["O", 0.4254, 0.0783, 0.7543], ["O", 0.6437, 0.6562, 0.8966], ["Al", 0.6471, 0.2915, 0.8313], ["Al", 0.4778, 0.8285, 0.942], ["O", 0.267, 0.0866, 0.6499], ["Al", 0.4305, 0.6081, 0.7701], ["Al", 0.3795, 0.7457, 0.7186], ["O", 0.4845, 0.5406, 0.6596], ["O", 0.2883, 0.4827, 0.9104], ["O", 0.0101, 0.8276, 0.748], ["O", 0.0791, 0.4962, 0.8687]]}, "definitions": "The barrier for holes is the channel's valence edge less the insulator's, and that for electrons is the insulator's conduction edge less the channel's. By our own rule, the glass's valence edge passes over one filled level for every 20 anions, which in oxides usually puts it 0.2 to 0.7 eV under the highest, and with nitrogen can put it further. Its conduction edge passes over up to as many empty levels that are spread over fewer than ten atoms.", "run_times": ["r²SCAN and HSE06 on the channel's crystal (4 atoms): 11 s on 16 vCPUs (Intel Xeon).", "melt, quench and vibrations of the glass with PET-MAD, 6 runs (112 atoms): 2,189 to 4,916 s each on 4 vCPUs (AMD EPYC).", "r²SCAN relaxation of the glass in the DFT code, 6 runs (112 atoms): 214 to 673 s each on 16 vCPUs (AMD EPYC, Intel Xeon).", "levels of the glass in the DFT code, once with HSE06 and twice with dielectric-dependent PBE0, 6 runs (112 atoms): 176 to 560 s each on 16 vCPUs (AMD EPYC, Intel Xeon).", "melt and quench of the insulator on the channel with PET-MAD, 10 runs (289 atoms): 715 to 1,862 s each on 16 vCPUs (AMD EPYC, Intel Xeon).", "r²SCAN relaxation of the stack in the DFT code, 10 runs (379 atoms): 318 to 769 s each on 16 vCPUs (AMD EPYC, Intel Xeon)."]}